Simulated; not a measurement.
{"formula": "BaRh2O6", "space_group": "P-31m", "property": "magnetocrystalline anisotropy and orbital moments", "method": {"name": "r²SCAN with spin–orbit coupling, by second variation with a local stand-in for r²SCAN's exchange–correlation kernel in the spins' response", "program": "dft", "known_error": "On 20 ferromagnetic metals in our tests, given their measured structures and orders, it had the measured easy direction for 15 and the anisotropy constant within a factor of two for 10, but another order can reverse its sign."}, "notes": ["These values belong to the calculated collinear order, which may well not be the real one, and another order would have others.", "The finest k-mesh has 1,568 points, with 149 empty bands and a smearing of 0.1 eV.", "The remaining notes are on the crystal's structure and ground state.", "Without a U, r²SCAN can turn an insulating oxide or halide with moments into a metal.", "r²SCAN can give a metal moments that are too large, or that the real one lacks, and can choose the wrong order."], "caution": "The crystal's structure or ground state is in some doubt; see the notes after the results.", "values": {"anisotropy_constant_MJ_per_m3": null}, "structure": {"cell": {"a": 5.231, "c": 5.592}, "sites": [["Ba", "1a", 0, 0, 0], ["Rh", "2d", "1/3", "2/3", 0.5], ["O", "6k", 0.3961, 0, 0.3056]], "relaxed_in": "r²SCAN", "starting_structure": "a calculated one from the Alexandria database"}, "ground_state": {"method": "r²SCAN", "program": "dft", "energy_above_hull_meV_per_atom": 38, "magnetic_order": "antiferromagnetic"}, "notes_on_the_results": {"notes": ["None of the figures below is given as a value, since it is an oxide or a halide that comes out as a metal, which is often false and then spoils the anisotropy.", "Spin–orbit coupling is added to the collinear state by second variation. In r²SCAN the spin moments within atomic spheres are Rh ±0.47 μB.", "The spins come out lying in the plane at right angles to c. Along c they cost 1.54 meV per magnetic atom more, so K = −3.73 MJ/m³, to within about 0.14 from the k-points and their smearing.", "Orbital moments within atomic spheres, in second variation, with the spins along c and then along [1 −1 0], and positive where parallel to the atom's spin: Rh 0.015 and 0.040 μB.", "In the calculated order, spins are opposed in all of the Rh–Rh pairs at 3.02 Å. The real crystal's pattern can be another.", "The remaining notes are on the crystal's structure and ground state.", "Against the structure on which the magnetic orders were first compared, the lowest one's relaxation shifts atoms by up to 0.07 Å.", "The ground state leaves out spin–orbit coupling, which is strong on Rh, and can change or remove the moments, and with them the order and any gap."]}, "run_times": {"this_property": ["r²SCAN single point with force-theorem magnetic anisotropy, 2 runs (18 atoms, 196 k-points, spin-polarised): 31 s and 2.8 min (1,568-point k-mesh for the non-self-consistent bands) on 16 vCPUs (AMD EPYC).", "pymatgen, Ewald sums of magnetic dipoles: 2 s on 4 vCPUs (AMD EPYC).", "Together these used 53 vCPU-minutes."]}}